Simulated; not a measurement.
{"formula": "ZnSe", "space_group": "P6_3mc", "property": "point defect", "of": {"defect": "interstitial Zn"}, "method": {"name": "HSE06 supercell at one k-point, with the atoms held where r²SCAN left them after a search in PBEsol, and corrected for its size", "program": "VASP 6.6.1, with our DFT code for the band gap and the permittivities, and pydefect 0.10.1 for the correction", "known_error": "This sort of defect wasn't checked systematically, but donors' levels deeper than 0.1 eV were 0.3 eV from measured ones on average, and anion vacancies' 0.5 eV."}, "notes": ["Charges from +2 to 0 were calculated, in a supercell of 48 atoms whose images lie 10.4 Å apart. There, at one mean-value k-point, away from Γ, VASP relaxed nine defect structures with PBEsol, and then, with r²SCAN, the best at each charge that the defect held. A relaxation stops, often at its first step in the second functional, once it is predicted to gain under 4 meV more in the first or 8 meV in the second, and that gain is counted. One that runs out of steps may have up to 50 meV left. The size correction (after Kumagai and Oba) uses a static permittivity of 9.1 to 9.6 by axis.", "Each charge's spin was chosen in PBEsol, at a k-point that splits degenerate levels, so a higher one may be the true one. Only the nearest neighbours are listed, so longer bonds may be left out.", "The remaining notes are on the crystal's structure and ground state.", "The gap in r²SCAN is typically 20 to 30% too narrow, by our tests."], "caution": "Some of these results are doubtful; see the notes after them.", "values": {"host_band_gap_eV": 2.46, "stable_charges": [2, 1, 0], "further_charges_may_be_stable": true, "transition_levels": [{"charges": "+2/+1", "above_valence_band_eV": 1.48, "below_conduction_band_eV": 0.98}, {"charges": "+1/0", "above_valence_band_eV": 1.88, "below_conduction_band_eV": 0.57}]}, "structure": {"cell": {"a": 4, "c": 6.57}, "sites": [["Zn", "2b", "1/3", "2/3", 0], ["Se", "2b", "1/3", "2/3", 0.374]], "relaxed_in": "r²SCAN", "starting_structure": "a measured one from the Crystallography Open Database"}, "ground_state": {"method": "r²SCAN", "program": "our DFT code", "energy_above_hull_meV_per_atom": 0, "magnetic_order": "none"}, "notes_on_the_results": {"notes": ["VASP then ran HSE06 on three of the defect's structures and on the perfect cell, with the atoms held. Those are the states that were stable in r²SCAN or might become so, and the hybrid hasn't tested any other charge. The valence-band top is the perfect cell's highest level, moved by r²SCAN's step from its k-point to the true top, and the gap of 2.5 eV is HSE06's by our DFT code.", "As the Fermi level rises through the gap, the defect's charge goes from +2 to +1, then 0. (+2/+1) lies 1.48 eV above the valence-band top and 0.98 eV below the conduction-band bottom. (+1/0) lies 1.88 eV above the valence-band top and 0.57 eV below the conduction-band bottom. No negative state was found to be stable in the gap.", "Counting from the valence-band top, the study from r²SCAN's energies, in the same gap, has (+2/+1) at 1.39 eV; (+1/0) at 1.77 eV.", "At a charge of +2, it has 3 Se at 2.47 Å and 3 Zn at 2.87 to 2.93 Å. At a charge of +1, with one unpaired electron and 44% of the atoms' spin on one Zn, it has 6 Se at 2.63 to 3.17 Å and 6 Zn at 2.69 to 3.14 Å. At a charge of 0, it has 6 Zn at 2.57 to 3.12 Å and 3 Se at 2.73 to 2.76 Å.", "No run was made at a negative charge, since the search stops where PBEsol shows no level of the defect's own for more electrons, so such a state isn't ruled out.", "HSE06 often makes so wide a gap too narrow, by a few tenths of an eV or, in the widest, by over 2 eV, so levels may lie further from one edge or both than is given, and one just inside the true gap may be missed.", "Another form of this crystal is 4 meV per atom lower, so this one may be unstable to a distortion that this supercell can't hold."]}, "run_times": {"this_property": ["Our DFT code, r²SCAN single point (4 atoms, 144 k-points): 6 s on 4 vCPUs (AMD EPYC).", "Our DFT code, HSE06 single point (4 atoms, 144 k-points): 9 s on 16 vCPUs (AMD EPYC).", "Our DFT code, r²SCAN single point with band energies (4 atoms, 245 k-points, bands at 4 k-points): 7 s on 4 vCPUs (AMD EPYC).", "Our DFT code, r²SCAN DFPT Γ-point phonons, permittivity and Born charges with their ground state (4 atoms, 196 k-points, further k-points of its own for the field's response): 37 s on 4 vCPUs (AMD EPYC).", "pydefect, finite-size charge corrections, 10 runs: 2 to 3 s each on 4 vCPUs, summing to 23 s.", "Its runs, timed or not, include those on the perfect crystal, and the semilocal search for the defect's structures."]}}